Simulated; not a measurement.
{"formula": "La3CuO", "space_group": "Cmcm", "property": "orbital make-up of the electronic states", "method": {"name": "r²SCAN, with Löwdin's projections of the states", "program": "our DFT code", "known_error": "In our tests on 61 crystals, our DFT code and VASP agreed within 0.05 eV on a centre and 1 point on a share nine times in ten, but another choice of orbitals often changes a share by 10 to 60% of itself, and typically moves a centre by 0.1 eV, or by 0.3 for an early metal's d and 0.7 for a metal's p."}, "notes": ["Our DFT code projects the states on free atoms' orbitals, made orthogonal by Löwdin's method, and our own script averages over energy, so counts and shares are approximate."], "caution": "The crystal's structure or ground state is in some doubt; see the notes after the results.", "values": {"filled_shells": null, "shares_at_the_fermi_level_percent": null}, "structure": {"cell": {"a": 3.868, "b": 12.689, "c": 9.927}, "sites": [["La", "4c", 0, 0.0662, 0.25], ["La", "8f", 0, 0.372, 0.0619], ["Cu", "4c", 0, 0.7523, 0.25], ["O", "4a", 0, 0, 0]], "relaxed_in": "r²SCAN", "starting_structure": "a calculated one from the Alexandria database"}, "ground_state": {"method": "r²SCAN", "program": "our DFT code", "energy_above_hull_meV_per_atom": 52, "magnetic_order": "ferromagnetic", "kind_of_order_is_decided_in_this_method": false}, "notes_on_the_results": {"notes": ["A run for this analysis departs from the ground state's: a moment differs by 0.20 μB. So one of the two isn't converged, or they are in different states. For that reason its figures, which follow, don't count as the crystal's values. Filled states per atom, of the shells that this analysis covers, with their centre, and in brackets their mean energies around the 10% and the 90% mark: La 5d, 2.1 electrons at −1.54 eV (−4.80 to −0.20); La 4f, 0.1 electrons at −1.86 eV (−5.03 to −0.15); Cu 3d, 9.7 electrons at −3.07 eV (−3.21 to −2.93); O 2p, 4.7 electrons at −4.94 eV (−5.31 to −4.17). Energies are from the Fermi level, and states are counted down to −12 eV. A shell may have gaps between its marks, and a little weight in a distant band can pull either one far out. The d shell of La is wide enough to take in part of its neighbours' states, so its count can be too high. The f shell of La is empty in the free atom, so what is counted in it is mixed in from other states, and depends much on the projection.", "A run for this analysis departs from the ground state's: a moment differs by 0.20 μB. So one of the two isn't converged, or they are in different states. For that reason its figures, which follow, don't count as the crystal's values. States at the Fermi level, per eV and per atom of each element: La 5d 1.024, La 4f 0.108, Cu 3d 0.100 and O 2p 0.047. So the states there are 74% La 5d, 8% La 4f, 2% Cu 3d, 1% O 2p and 15% in other orbitals. The d shell of La is wide enough to take in part of its neighbours' states, so its share can be too high. The f shell of La is empty in the free atom, so its share depends much on the projection. All the states, of both spins, per eV and atom: 0.834 at the Fermi level. Below it they average 0.862 over 0.3 eV and 0.774 over 1.5 eV, and above it 0.804 and 0.961. Within 1.5 eV of the Fermi level, and averaged over about 0.1 eV, that density is highest (1.13) at the upper end of that range. It is lowest (0.20) at the lower end of that range.", "The remaining notes are on the crystal's structure and ground state.", "Another structure of this formula, one built by analogy with a form of La₃AuO, in space group Pnma, lies 40 meV per atom below the crystal.", "The magnetic order is undecided, since the lowest states are too close to rank with confidence. DFT often gives a metal weak moments that the real one lacks, so this one's may not be real."]}, "run_times": {"this_property": ["Our DFT code, r²SCAN single point with density of states, 2 runs (10 atoms, 2,268-point k-mesh for the density of states, spin-polarised): 2.3 min (400 k-points) and 4.9 min (1,350 k-points) on 16 vCPUs (AMD EPYC)."]}}